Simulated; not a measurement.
{"material": "YAg on AlGaN₂(0001)", "family": "contacts to nitride semiconductors", "design": {"semiconductor": "AlGaN2", "face": "(0001)", "contact": "YAg"}, "name": "YAg on AlGaN₂(0001)", "semiconductor": "AlGaN2", "semiconductor_face": "(0001)", "contact": "YAg", "contact_structure": "relaxed from COD 1509564", "contact_space_group": "Pm-3m", "spin": "none, so any magnetic order is left out", "terminating_element": null, "segregated_element": null, "method": "Periodic cells of alternating semiconductor and contact, each with two interfaces and its own orientation of the contact, which takes the strain. The learned potential PET-MAD chose each cell's endings and arrangement. Our DFT code then relaxed all but the semiconductor's middle in r²SCAN (PAW, 480 eV). A barrier joins r²SCAN's Fermi level to the bulk's HSE06 band edges through the electrostatic potential in that middle, with spin–orbit coupling in the valence edge. It is the named face's, and the interface energy is the mean of that face's and the opposite one's. The interface energy is against the bulk semiconductor and the strained contact, whose strain energy is the learned potential's, at the chemical potentials given, which are in the middle of any range that is left free, and against the pure element for any added atoms. That with no reservoir has each cell at the potentials that favour it least, of those that the two crystals allow with the difference between the two mixed elements held as given. A relaxation has settled once its forces are under 0.12 eV/Å and the next step promises under 0.03 eV, or once they are under 0.35 eV/Å and two steps have gained under 0.03 eV.", "check_against_measurements": {"summary": "This method failed its comparison with measurements on such contacts. Against published electron barriers of 13 contacts on GaN and AlN, it was 1.16 eV off (root mean square), though studies of n-type and p-type layers differ by more than that among themselves. Within one study, the difference between two contacts was 1.00 eV off, which is worse than the 0.42 eV of predicting none. AlGaN₂, BN, most compounds and interface energies are unchecked. That comparison came before the search was made to favour stoichiometric faces, and a rerun of most of its cases was still worse than predicting none. The calculated gaps of GaN and AlN are 3.15 and 5.61 eV, against a measured 3.43 (Liu et al., MRS Proceedings) and 6.02 (Physical Review B 82, 075208, 2010). So these values are this method's, and aren't known to be a real contact's.", "properties": {}}, "notes": ["across this face the ordered alloy is a stack of pure planes, and each face is tried with only three of its four endings, so which parent compound's layer the contact meets, and a surplus of up to a plane, needn't be a preference", "on this polar face the barrier is rough, as the potential's slope in the semiconductor's middle is followed in a straight line to the face", "every interface is clean and at 0 K; the search lets the outer 3 to 4 Å of each crystal mix, which for a reactive metal can take up most or all of the contact, as that may be only 11 Å thick", "the search is short and can miss the lowest arrangement, and the barriers have no image lowering or band bending", "the k-mesh is shifted to leave out the zone's centre, so states at a band's very edge aren't sampled; a negative barrier means that the Fermi level lies in the band, and its size is rough", "VASP supplied the band edges' small steps from the k-mesh to the true extrema, and the spin–orbit shift", "the two mixed elements' chemical potentials differ as the energies of formation of AlN and GaN do, or as nearly as the contact allows", "in choosing the cells, any more or less N than a stoichiometric face has was priced at whichever end of the semiconductor's range of chemical potentials favours it least", "AlGaN₂ is an ordered crystal, which stands for the alloy with equal parts", "the search could add or remove outer atoms, so the element that meets the contact needn't be the one that usually ends this face"], "caution": "Some of these results are doubtful; see the notes after them.", "electron_barrier_eV": 0.06, "hole_barrier_eV": 4.12, "hse06_band_gap_eV": 4.18, "interface_energy_J_per_m2": -0.04, "interface_energy_with_no_reservoir_J_per_m2": 0.67, "values_are": "means over the cells", "cells_without_a_result": 0, "barrier_standard_error_eV": 0.18, "barrier_standard_error_is": "from these cells' scatter", "chemical_potentials_against_the_elements_eV": {"Al": -2.6, "Ga": -0.65, "N": -0.65, "Y": -0.34, "Ag": -0.34}, "cells": [{"contact_face": "(100)", "contact_strains_percent": [6.3, 2.3], "area_angstrom2": 42.8, "formula": "Ag12Al20Ga21N45Y17", "electron_barrier_eV": 0.21, "hole_barrier_eV": 3.97, "interface_energy_J_per_m2": 0.12, "rough_electron_barrier_at_the_opposite_face_eV": 1.08, "k_mesh": [6, 4, 1], "largest_force_eV_per_angstrom": 0.089, "relaxation_settled": true, "thickest_mixed_layer_angstrom": 3.0, "contact_atoms": 29, "contact_atoms_over_3.6_angstrom_from_the_semiconductors": 16, "structure_from_the_learned_potential": {"lattice_angstrom": [[0.0, 5.448, 0.0], [-7.864, -2.724, 0.0], [-0.822, -1.419, 39.343]], "species": ["Ag", "Ag", "Ag", "Y", "Y", "Y", "N", "N", "N", "N", "N", "Y", "Ga", "Ga", "Ga", "Ga", "N", "N", "N", "N", "N", "Al", "Al", "Al", "Al", "Al", "N", "N", "N", "N", "N", "Ga", "Ga", "Ga", "Ga", "Ga", "N", "N", "N", "N", "N", "Al", "Al", "Al", "Al", "Al", "N", "N", "N", "N", "N", "Ga", "Ga", "Ga", "Ga", "Ga", "N", "N", "N", "N", "N", "Al", "Al", "Al", "Al", "Al", "N", "N", "N", "N", "N", "Ga", "Ga", "Ga", "Ga", "Ga", "Al", "Al", "Al", "N", "N", "N", "N", "N", "Al", "Al", "Y", "N", "N", "Y", "Ga", "N", "N", "N", "Y", "Y", "Ga", "Ag", "Ag", "Ag", "Y", "Y", "Y", "Ag", "Ag", "Ag", "Y", "Y", "Y", "Ag", "Ag", "Ag", "Y", "Y", "Y"], "cartesian_positions_angstrom": [[-5.866, 1.254, -14.45], [-3.296, 4.189, -14.415], [-0.641, 1.236, -14.378], [-0.637, 3.952, -12.61], [-5.844, -1.541, -12.516], [-3.27, 1.445, -12.443], [-1.86, 2.834, -10.909], [-6.164, -0.066, -10.833], [-7.85, 2.418, -10.823], [-4.738, 2.742, -10.722], [-3.129, 0.16, -10.531], [-0.139, 1.732, -10.011], [-6.243, 1.707, -10.014], [-1.667, 4.536, -9.923], [-4.647, -0.874, -9.902], [-3.23, 1.946, -9.754], [-6.286, 1.799, -8.01], [-1.569, 4.53, -7.968], [-4.718, -0.905, -7.957], [-3.142, 1.852, -7.869], [-0.01, 1.807, -7.803], [-3.145, -0.001, -7.327], [-6.296, -0.001, -7.314], [-7.85, 2.707, -7.311], [-4.751, 2.735, -7.319], [-1.555, 2.735, -7.252], [-6.278, 0.008, -5.439], [-3.143, 0.002, -5.456], [-4.733, 2.729, -5.45], [0.002, -0.019, -5.439], [-1.582, 2.734, -5.401], [-7.856, -0.912, -4.764], [-4.715, -0.905, -4.753], [-6.292, 1.813, -4.744], [-1.575, 4.548, -4.74], [-3.157, 1.818, -4.752], [-7.864, -0.908, -2.798], [-4.718, -0.908, -2.798], [-6.291, 1.816, -2.798], [-1.573, 4.54, -2.798], [-3.145, 1.816, -2.798], [-6.291, 0.0, -2.226], [-3.145, 0.0, -2.226], [-4.718, 2.724, -2.226], [0.0, 0.0, -2.226], [-1.573, 2.724, -2.226], [-6.291, 0.0, -0.334], [-3.145, 0.0, -0.334], [-4.718, 2.724, -0.334], [0.0, 0.0, -0.334], [-1.573, 2.724, -0.334], [-7.864, -0.908, 0.334], [-4.718, -0.908, 0.334], [-6.291, 1.816, 0.334], [-1.573, 4.54, 0.334], [-3.145, 1.816, 0.334], [-7.864, -0.908, 2.3], [-4.718, -0.908, 2.3], [-6.291, 1.816, 2.3], [-1.573, 4.54, 2.3], [-3.145, 1.816, 2.3], [-6.291, 0.0, 2.872], [-3.145, 0.0, 2.872], [-4.718, 2.724, 2.872], [0.0, 0.0, 2.872], [-1.573, 2.724, 2.872], [-6.256, -0.018, 4.775], [-3.197, -0.002, 4.757], [-4.707, 2.754, 4.788], [0.01, -0.004, 4.95], [-1.584, 2.718, 4.79], [-7.837, -0.828, 5.367], [-4.714, -0.904, 5.534], [-6.194, 1.762, 5.401], [-1.672, 4.542, 5.343], [-3.173, 1.786, 5.389], [-7.852, 2.696, 7.245], [-1.625, 2.749, 7.618], [-4.711, 2.704, 7.944], [-6.288, 1.764, 7.425], [-0.035, 1.811, 7.452], [-1.598, 4.557, 7.369], [-3.156, 1.798, 7.35], [-4.701, -0.869, 7.513], [-6.306, -0.021, 8.218], [-3.089, 0.072, 8.204], [-0.544, 1.112, 10.335], [-6.461, -0.333, 10.015], [-2.832, 0.228, 10.02], [-4.526, -1.411, 10.553], [-1.711, 3.994, 12.802], [-1.156, 2.373, 12.027], [-4.86, 2.349, 11.916], [-0.362, -0.25, 12.043], [-6.6, 1.001, 11.912], [-3.124, 1.153, 12.192], [-0.198, 1.204, 13.354], [-4.346, -1.578, 13.727], [-1.638, -0.171, 15.014], [-6.542, -0.07, 14.824], [-4.119, -0.021, 16.443], [-1.496, 2.586, 16.195], [-6.629, 2.687, 16.11], [-4.091, 2.685, 18.071], [-1.395, -0.162, 17.963], [-6.782, -0.07, 17.939], [-4.085, -0.083, 19.834], [-1.468, 2.609, 19.732], [-6.705, 2.629, 19.707], [-4.104, 2.669, 21.525], [-1.451, -0.117, 21.535], [-6.709, -0.114, 21.546], [-4.071, -0.052, 23.296], [-1.471, 2.609, 23.211], [-6.717, 2.607, 23.243]]}, "structure_relaxed_in_r2scan": {"lattice_angstrom": [[0.0, 5.448, 0.0], [-7.864, -2.724, 0.0], [-0.891, -1.418, 39.32]], "species": ["Ag", "Ag", "Ag", "Y", "Y", "Y", "N", "N", "N", "N", "N", "Y", "Ga", "Ga", "Ga", "Ga", "N", "N", "N", "N", "N", "Al", "Al", "Al", "Al", "Al", "N", "N", "N", "N", "N", "Ga", "Ga", "Ga", "Ga", "Ga", "N", "N", "N", "N", "N", "Al", "Al", "Al", "Al", "Al", "N", "N", "N", "N", "N", "Ga", "Ga", "Ga", "Ga", "Ga", "N", "N", "N", "N", "N", "Al", "Al", "Al", "Al", "Al", "N", "N", "N", "N", "N", "Ga", "Ga", "Ga", "Ga", "Ga", "Al", "Al", "Al", "N", "N", "N", "N", "N", "Al", "Al", "Y", "N", "N", "Y", "Ga", "N", "N", "N", "Y", "Y", "Ga", "Ag", "Ag", "Ag", "Y", "Y", "Y", "Ag", "Ag", "Ag", "Y", "Y", "Y", "Ag", "Ag", "Ag", "Y", "Y", "Y"], "cartesian_positions_angstrom": [[-5.831, 1.34, -14.446], [-3.224, 4.265, -14.405], [-0.565, 1.294, -14.288], [-0.611, 4.042, -12.629], [-5.755, -1.417, -12.597], [-3.208, 1.502, -12.462], [-1.876, 2.844, -10.85], [-6.116, -0.056, -10.785], [-7.865, 2.374, -10.718], [-4.73, 2.761, -10.67], [-3.111, 0.166, -10.493], [-0.116, 1.737, -10.092], [-6.223, 1.715, -10.024], [-1.668, 4.525, -9.897], [-4.623, -0.88, -9.902], [-3.226, 1.94, -9.749], [-6.281, 1.799, -7.963], [-1.576, 4.528, -7.911], [-4.715, -0.907, -7.918], [-3.146, 1.849, -7.838], [-0.011, 1.809, -7.821], [-3.146, -0.001, -7.329], [-6.295, -0.001, -7.334], [-7.85, 2.709, -7.334], [-4.749, 2.734, -7.32], [-1.556, 2.731, -7.268], [-6.282, 0.003, -5.426], [-3.144, 0.002, -5.429], [-4.73, 2.728, -5.424], [0.002, -0.016, -5.428], [-1.578, 2.729, -5.388], [-7.856, -0.915, -4.775], [-4.717, -0.905, -4.764], [-6.293, 1.81, -4.759], [-1.573, 4.546, -4.755], [-3.155, 1.817, -4.763], [-7.864, -0.908, -2.798], [-4.718, -0.908, -2.798], [-6.291, 1.816, -2.798], [-1.573, 4.54, -2.798], [-3.145, 1.816, -2.798], [-6.291, 0.0, -2.226], [-3.145, 0.0, -2.226], [-4.718, 2.724, -2.226], [0.0, 0.0, -2.226], [-1.573, 2.724, -2.226], [-6.291, 0.0, -0.334], [-3.145, 0.0, -0.334], [-4.718, 2.724, -0.334], [0.0, 0.0, -0.334], [-1.573, 2.724, -0.334], [-7.864, -0.908, 0.334], [-4.718, -0.908, 0.334], [-6.291, 1.816, 0.334], [-1.573, 4.54, 0.334], [-3.145, 1.816, 0.334], [-7.864, -0.908, 2.3], [-4.718, -0.908, 2.3], [-6.291, 1.816, 2.3], [-1.573, 4.54, 2.3], [-3.145, 1.816, 2.3], [-6.291, 0.0, 2.872], [-3.145, 0.0, 2.872], [-4.718, 2.724, 2.872], [0.0, 0.0, 2.872], [-1.573, 2.724, 2.872], [-6.278, -0.02, 4.768], [-3.176, -0.011, 4.737], [-4.707, 2.741, 4.765], [0.011, -0.003, 4.85], [-1.575, 2.714, 4.75], [-7.864, -0.85, 5.43], [-4.71, -0.906, 5.523], [-6.214, 1.772, 5.418], [-1.642, 4.524, 5.377], [-3.152, 1.789, 5.414], [-7.846, 2.686, 7.402], [-1.699, 2.777, 7.952], [-4.672, 2.705, 8.008], [-6.267, 1.766, 7.413], [-0.048, 1.815, 7.46], [-1.59, 4.55, 7.335], [-3.153, 1.792, 7.321], [-4.692, -0.878, 7.477], [-6.289, -0.039, 8.203], [-3.068, 0.073, 8.175], [-0.502, 1.167, 10.335], [-6.402, -0.331, 10.013], [-2.764, 0.221, 9.996], [-4.45, -1.377, 10.577], [-1.626, 4.032, 12.832], [-1.116, 2.419, 12.024], [-4.807, 2.393, 11.95], [-0.303, -0.195, 12.074], [-6.548, 1.065, 11.892], [-3.069, 1.19, 12.178], [-0.183, 1.264, 13.36], [-4.294, -1.551, 13.77], [-1.661, -0.082, 15.002], [-6.559, -0.004, 14.838], [-4.12, 0.038, 16.432], [-1.505, 2.667, 16.166], [-6.628, 2.745, 16.086], [-4.085, 2.764, 18.069], [-1.403, -0.092, 17.955], [-6.793, -0.019, 17.911], [-4.092, 0.013, 19.821], [-1.462, 2.681, 19.718], [-6.714, 2.712, 19.687], [-4.107, 2.762, 21.525], [-1.467, -0.058, 21.52], [-6.704, -0.043, 21.554], [-4.074, 0.031, 23.288], [-1.48, 2.682, 23.199], [-6.732, 2.683, 23.218]]}}, {"contact_face": "(111)", "contact_strains_percent": [6.3, 6.3], "area_angstrom2": 25.7, "formula": "Ag4Al12Ga13N28Y6", "electron_barrier_eV": -0.3, "hole_barrier_eV": 4.48, "interface_energy_J_per_m2": -0.15, "rough_electron_barrier_at_the_opposite_face_eV": 1.89, "k_mesh": [6, 6, 1], "largest_force_eV_per_angstrom": 0.155, "relaxation_settled": true, "thickest_mixed_layer_angstrom": 2.1, "contact_atoms": 10, "contact_atoms_over_3.6_angstrom_from_the_semiconductors": 3, "structure_from_the_learned_potential": {"lattice_angstrom": [[0.0, 5.448, 0.0], [-4.718, -2.724, 0.0], [0.453, -1.651, 32.384]], "species": ["Ag", "Ag", "Y", "N", "N", "N", "Y", "Ga", "Ga", "N", "N", "N", "Al", "Al", "Al", "N", "N", "N", "Ga", "Ga", "Ga", "N", "N", "N", "Al", "Al", "Al", "N", "N", "N", "Ga", "Ga", "Ga", "N", "N", "N", "Al", "Al", "Al", "N", "N", "N", "Ga", "Ga", "Ga", "Al", "N", "N", "N", "Al", "Al", "N", "Ga", "N", "Ga", "N", "Y", "Y", "N", "Ag", "Y", "Ag", "Y"], "cartesian_positions_angstrom": [[-3.35, 2.376, -14.285], [-4.715, -1.007, -12.671], [-1.585, 4.533, -12.41], [-1.291, 2.931, -10.78], [-3.102, -0.353, -10.761], [-0.327, 0.132, -10.754], [-3.145, 1.812, -10.304], [-0.001, 1.817, -9.909], [-1.575, 4.534, -9.718], [-3.146, 1.816, -7.939], [0.0, 1.817, -7.943], [-1.572, 4.537, -7.834], [-4.684, 2.726, -7.314], [-3.163, 0.029, -7.313], [-1.588, 2.691, -7.311], [-3.152, 0.002, -5.43], [0.001, 0.006, -5.43], [-1.57, 2.718, -5.428], [-4.718, -0.908, -4.751], [-1.574, 4.54, -4.764], [-3.147, 1.817, -4.756], [-4.718, -0.908, -2.798], [-1.573, 4.54, -2.798], [-3.145, 1.816, -2.798], [-3.145, 0.0, -2.226], [0.0, 0.0, -2.226], [-1.573, 2.724, -2.226], [-3.145, 0.0, -0.334], [0.0, 0.0, -0.334], [-1.573, 2.724, -0.334], [-4.718, -0.908, 0.334], [-1.573, 4.54, 0.334], [-3.145, 1.816, 0.334], [-4.718, -0.908, 2.3], [-1.573, 4.54, 2.3], [-3.145, 1.816, 2.3], [-3.145, 0.0, 2.872], [0.0, 0.0, 2.872], [-1.573, 2.724, 2.872], [-3.143, 0.002, 4.766], [-0.001, -0.002, 4.768], [-1.579, 2.726, 4.885], [-4.67, -0.932, 5.391], [-1.574, 4.598, 5.411], [-3.196, 1.786, 5.407], [-1.571, 2.721, 7.44], [-3.165, 1.8, 7.426], [0.021, 1.817, 7.38], [-1.571, 4.565, 7.44], [-3.175, -0.005, 8.069], [-4.7, 2.765, 8.04], [-3.156, -0.172, 9.924], [-1.529, 4.487, 10.314], [-4.753, -2.669, 9.88], [0.206, 1.614, 11.072], [-1.274, 2.899, 11.2], [-3.202, 1.714, 11.211], [-0.922, 3.248, 13.445], [-3.6, 1.343, 13.35], [-4.291, -2.014, 13.826], [-2.65, 0.597, 15.087], [-1.182, 3.282, 16.631], [-4.293, -2.105, 16.936]]}, "structure_relaxed_in_r2scan": {"lattice_angstrom": [[0.0, 5.448, 0.0], [-4.718, -2.724, 0.0], [0.626, -1.622, 32.433]], "species": ["Ag", "Ag", "Y", "N", "N", "N", "Y", "Ga", "Ga", "N", "N", "N", "Al", "Al", "Al", "N", "N", "N", "Ga", "Ga", "Ga", "N", "N", "N", "Al", "Al", "Al", "N", "N", "N", "Ga", "Ga", "Ga", "N", "N", "N", "Al", "Al", "Al", "N", "N", "N", "Ga", "Ga", "Ga", "Al", "N", "N", "N", "Al", "Al", "N", "Ga", "N", "Ga", "N", "Y", "Y", "N", "Ag", "Y", "Ag", "Y"], "cartesian_positions_angstrom": [[-3.487, 2.457, -14.373], [-4.667, -0.996, -12.686], [-1.562, 4.52, -12.42], [-1.291, 2.94, -10.752], [-3.085, -0.337, -10.734], [-0.31, 0.126, -10.715], [-3.134, 1.818, -10.301], [0.008, 1.822, -9.925], [-1.566, 4.54, -9.709], [-3.14, 1.818, -7.922], [0.004, 1.82, -7.921], [-1.569, 4.54, -7.81], [-4.682, 2.73, -7.323], [-3.161, 0.027, -7.32], [-1.581, 2.696, -7.317], [-3.149, 0.002, -5.417], [0.006, 0.006, -5.419], [-1.568, 2.719, -5.415], [-4.715, -0.907, -4.763], [-1.57, 4.541, -4.777], [-3.144, 1.817, -4.767], [-4.718, -0.908, -2.798], [-1.573, 4.54, -2.798], [-3.145, 1.816, -2.798], [-3.145, 0.0, -2.226], [0.0, 0.0, -2.226], [-1.573, 2.724, -2.226], [-3.145, 0.0, -0.334], [0.0, 0.0, -0.334], [-1.573, 2.724, -0.334], [-4.718, -0.908, 0.334], [-1.573, 4.54, 0.334], [-3.145, 1.816, 0.334], [-4.718, -0.908, 2.3], [-1.573, 4.54, 2.3], [-3.145, 1.816, 2.3], [-3.145, 0.0, 2.872], [0.0, 0.0, 2.872], [-1.573, 2.724, 2.872], [-3.146, 0.007, 4.766], [0.003, 0.003, 4.769], [-1.576, 2.727, 4.795], [-4.702, -0.911, 5.417], [-1.574, 4.565, 5.42], [-3.162, 1.808, 5.435], [-1.571, 2.735, 7.733], [-3.152, 1.816, 7.43], [0.003, 1.828, 7.389], [-1.574, 4.567, 7.398], [-3.169, -0.006, 8.076], [-4.711, 2.759, 8.055], [-3.155, -0.209, 9.912], [-1.538, 4.405, 10.332], [-4.767, -2.726, 9.881], [0.232, 1.548, 11.114], [-1.262, 2.827, 11.256], [-3.221, 1.647, 11.251], [-0.979, 3.204, 13.491], [-3.66, 1.298, 13.366], [-4.383, -2.064, 13.858], [-2.688, 0.582, 15.091], [-1.246, 3.251, 16.691], [-4.345, -2.121, 16.952]]}}, {"contact_face": "(111)", "contact_strains_percent": [-6.2, -6.2], "area_angstrom2": 60.0, "formula": "Ag15Al28Ga32N64Y19", "electron_barrier_eV": 0.26, "hole_barrier_eV": 3.92, "interface_energy_J_per_m2": -0.1, "rough_electron_barrier_at_the_opposite_face_eV": 1.94, "k_mesh": [4, 4, 1], "largest_force_eV_per_angstrom": 0.081, "relaxation_settled": true, "thickest_mixed_layer_angstrom": 1.4, "contact_atoms": 34, "contact_atoms_over_3.6_angstrom_from_the_semiconductors": 21, "structure_from_the_learned_potential": {"lattice_angstrom": [[-1.573, 8.172, 0.0], [-6.291, -5.448, 0.0], [-0.203, -1.156, 37.109]], "species": ["Y", "Y", "Y", "Ag", "Ag", "Ag", "Y", "Y", "Y", "N", "N", "N", "N", "N", "N", "N", "Y", "Ga", "Ga", "Ga", "Ga", "Ga", "Ga", "N", "N", "N", "N", "N", "N", "N", "Al", "Al", "Al", "Al", "Al", "Al", "Al", "N", "N", "N", "N", "N", "N", "N", "Ga", "Ga", "Ga", "Ga", "Ga", "Ga", "Ga", "N", "N", "N", "N", "N", "N", "N", "Al", "Al", "Al", "Al", "Al", "Al", "Al", "N", "N", "N", "N", "N", "N", "N", "Ga", "Ga", "Ga", "Ga", "Ga", "Ga", "Ga", "N", "N", "N", "N", "N", "N", "N", "Al", "Al", "Al", "Al", "Al", "Al", "Al", "N", "N", "N", "N", "N", "N", "N", "Ga", "Ga", "Ga", "Ga", "Ga", "Ga", "Ga", "Al", "Al", "N", "N", "N", "N", "N", "N", "N", "Al", "Al", "Al", "Al", "Al", "Ga", "N", "N", "N", "Ga", "N", "N", "Ga", "Ga", "Ga", "N", "N", "Y", "Y", "Y", "N", "Ag", "Ag", "Ag", "Y", "Y", "Y", "Ag", "Ag", "Ag", "Y", "Y", "Y", "Ag", "Ag", "Ag", "Y", "Y", "Y", "Ag", "Ag", "Ag"], "cartesian_positions_angstrom": [[-7.526, -3.591, -15.568], [-2.55, -1.888, -15.285], [-5.061, 1.016, -15.181], [-1.57, 7.522, -14.433], [-3.479, 3.404, -14.408], [-5.489, -1.875, -14.274], [-1.737, 5.149, -12.381], [-5.972, 3.535, -12.237], [-1.658, 1.089, -12.167], [-6.287, -5.375, -10.726], [-4.677, -3.035, -10.749], [-2.891, 0.161, -10.688], [-6.604, 0.104, -10.731], [-1.55, 2.778, -10.588], [-3.141, 5.406, -10.546], [-4.755, 2.669, -10.53], [-4.725, -0.913, -10.274], [-1.507, -0.939, -9.913], [-6.368, 1.797, -9.871], [-6.267, -3.622, -9.834], [-3.16, 1.881, -9.835], [-4.668, 4.502, -9.83], [-1.612, 4.513, -9.71], [-4.722, -0.908, -7.932], [-1.56, -0.908, -7.949], [-6.309, 1.807, -7.924], [-6.288, -3.629, -7.907], [-3.145, 1.824, -7.902], [-4.715, 4.543, -7.895], [-1.57, 4.531, -7.824], [-3.157, -0.013, -7.345], [-4.713, -2.697, -7.316], [-6.26, -0.008, -7.299], [-4.73, 2.722, -7.32], [-0.004, -0.004, -7.315], [-3.153, 5.462, -7.296], [-1.574, 2.706, -7.28], [-4.72, -2.725, -5.434], [-6.288, 0.004, -5.422], [-3.142, -0.001, -5.451], [-4.723, 2.722, -5.44], [-0.002, 0.001, -5.438], [-1.574, 2.719, -5.415], [-3.15, 5.455, -5.425], [-6.287, -3.633, -4.751], [-1.572, 4.544, -4.754], [-4.713, -0.907, -4.76], [-6.293, 1.818, -4.753], [-1.576, -0.901, -4.754], [-3.151, 1.81, -4.757], [-4.722, 4.539, -4.756], [-6.291, -3.632, -2.798], [-1.573, 4.54, -2.798], [-4.718, -0.908, -2.798], [-6.291, 1.816, -2.798], [-1.573, -0.908, -2.798], [-3.145, 1.816, -2.798], [-4.718, 4.54, -2.798], [-4.718, -2.724, -2.226], [-6.291, 0.0, -2.226], [-3.145, 0.0, -2.226], [-4.718, 2.724, -2.226], [0.0, 0.0, -2.226], [-1.573, 2.724, -2.226], [-3.145, 5.448, -2.226], [-4.718, -2.724, -0.334], [-6.291, 0.0, -0.334], [-3.145, 0.0, -0.334], [-4.718, 2.724, -0.334], [0.0, 0.0, -0.334], [-1.573, 2.724, -0.334], [-3.145, 5.448, -0.334], [-6.291, -3.632, 0.334], [-1.573, 4.54, 0.334], [-4.718, -0.908, 0.334], [-6.291, 1.816, 0.334], [-1.573, -0.908, 0.334], [-3.145, 1.816, 0.334], [-4.718, 4.54, 0.334], [-6.291, -3.632, 2.3], [-1.573, 4.54, 2.3], [-4.718, -0.908, 2.3], [-6.291, 1.816, 2.3], [-1.573, -0.908, 2.3], [-3.145, 1.816, 2.3], [-4.718, 4.54, 2.3], [-4.718, -2.724, 2.872], [-6.291, 0.0, 2.872], [-3.145, 0.0, 2.872], [-4.718, 2.724, 2.872], [0.0, 0.0, 2.872], [-1.573, 2.724, 2.872], [-3.145, 5.448, 2.872], [-4.702, -2.746, 4.766], [-6.277, 0.007, 4.831], [-3.148, -0.015, 4.791], [-4.722, 2.752, 4.793], [-0.009, -0.003, 4.764], [-1.566, 2.707, 4.942], [-3.184, 5.472, 4.768], [-6.203, -3.681, 5.432], [-1.622, 4.601, 5.324], [-4.694, -0.962, 5.39], [-6.301, 1.864, 5.384], [-1.56, -0.898, 5.443], [-3.21, 1.781, 5.355], [-4.716, 4.561, 5.484], [-1.534, 2.734, 7.34], [-6.297, 0.007, 7.493], [-1.591, 4.563, 7.364], [-1.556, -0.906, 7.384], [-6.255, -3.649, 7.459], [-4.74, 4.567, 7.452], [-3.154, 1.826, 7.524], [-6.317, 1.828, 7.38], [-4.746, -0.949, 7.391], [-3.162, -0.115, 7.938], [-4.825, 2.771, 7.992], [-3.143, 5.473, 8.033], [-0.012, -0.021, 8.086], [-4.731, -2.71, 8.162], [-2.959, 1.893, 9.648], [-3.164, 0.019, 9.776], [-4.725, 2.682, 9.872], [-3.122, 5.55, 9.853], [-6.248, 1.929, 10.919], [0.068, -0.104, 9.941], [-4.642, -2.651, 10.05], [-4.339, -0.959, 11.035], [-4.602, 4.547, 10.577], [-1.615, -0.816, 10.662], [-1.809, 2.672, 10.839], [-5.8, 0.154, 11.695], [-6.193, -3.718, 11.332], [-1.807, 4.825, 11.502], [-3.63, 2.032, 12.307], [-3.88, 4.214, 12.362], [-2.434, -0.717, 13.211], [-6.592, 2.412, 13.53], [-1.907, 3.673, 14.249], [-5.52, -0.471, 13.984], [-4.806, 4.732, 14.216], [-0.801, 1.147, 14.96], [-2.076, 6.305, 15.144], [-5.278, -2.672, 16.632], [-3.772, 1.76, 15.344], [-6.239, 2.444, 16.842], [-2.949, -0.847, 16.736], [-1.836, 3.892, 17.101], [-4.423, 4.785, 18.33], [-1.162, 0.945, 18.18], [-5.569, -0.154, 18.196], [-1.757, 6.361, 19.558], [-5.518, -2.879, 19.613], [-3.885, 2.142, 19.518], [-6.26, 2.776, 21.519], [-3.183, -0.857, 19.714], [-1.596, 3.77, 21.397]]}, "structure_relaxed_in_r2scan": {"lattice_angstrom": [[-1.573, 8.172, 0.0], [-6.291, -5.448, 0.0], [-0.255, -0.925, 36.801]], "species": ["Y", "Y", "Y", "Ag", "Ag", "Ag", "Y", "Y", "Y", "N", "N", "N", "N", "N", "N", "N", "Y", "Ga", "Ga", "Ga", "Ga", "Ga", "Ga", "N", "N", "N", "N", "N", "N", "N", "Al", "Al", "Al", "Al", "Al", "Al", "Al", "N", "N", "N", "N", "N", "N", "N", "Ga", "Ga", "Ga", "Ga", "Ga", "Ga", "Ga", "N", "N", "N", "N", "N", "N", "N", "Al", "Al", "Al", "Al", "Al", "Al", "Al", "N", "N", "N", "N", "N", "N", "N", "Ga", "Ga", "Ga", "Ga", "Ga", "Ga", "Ga", "N", "N", "N", "N", "N", "N", "N", "Al", "Al", "Al", "Al", "Al", "Al", "Al", "N", "N", "N", "N", "N", "N", "N", "Ga", "Ga", "Ga", "Ga", "Ga", "Ga", "Ga", "Al", "Al", "N", "N", "N", "N", "N", "N", "N", "Al", "Al", "Al", "Al", "Al", "Ga", "N", "N", "N", "Ga", "N", "N", "Ga", "Ga", "Ga", "N", "N", "Y", "Y", "Y", "N", "Ag", "Ag", "Ag", "Y", "Y", "Y", "Ag", "Ag", "Ag", "Y", "Y", "Y", "Ag", "Ag", "Ag", "Y", "Y", "Y", "Ag", "Ag", "Ag"], "cartesian_positions_angstrom": [[-7.431, -3.392, -15.528], [-2.588, -1.809, -15.057], [-5.148, 0.992, -14.993], [-1.569, 7.607, -14.44], [-3.478, 3.426, -14.341], [-5.477, -1.79, -14.104], [-1.715, 5.23, -12.392], [-5.954, 3.563, -12.22], [-1.674, 1.1, -12.161], [-6.284, -5.371, -10.671], [-4.673, -3.056, -10.666], [-2.869, 0.174, -10.625], [-6.627, 0.126, -10.678], [-1.549, 2.777, -10.533], [-3.146, 5.411, -10.522], [-4.741, 2.67, -10.495], [-4.724, -0.91, -10.516], [-1.497, -0.942, -9.898], [-6.357, 1.812, -9.853], [-6.281, -3.62, -9.808], [-3.152, 1.887, -9.809], [-4.658, 4.503, -9.802], [-1.617, 4.516, -9.708], [-4.723, -0.907, -7.977], [-1.555, -0.908, -7.912], [-6.308, 1.815, -7.889], [-6.291, -3.633, -7.864], [-3.146, 1.827, -7.863], [-4.71, 4.543, -7.855], [-1.572, 4.532, -7.804], [-3.168, -0.021, -7.378], [-4.714, -2.683, -7.345], [-6.25, -0.013, -7.333], [-4.73, 2.724, -7.312], [-0.004, -0.003, -7.305], [-3.147, 5.463, -7.292], [-1.573, 2.709, -7.278], [-4.718, -2.72, -5.43], [-6.283, 0.001, -5.423], [-3.145, -0.004, -5.448], [-4.722, 2.722, -5.415], [-0.001, 0.0, -5.412], [-1.573, 2.72, -5.394], [-3.146, 5.454, -5.403], [-6.282, -3.63, -4.763], [-1.567, 4.544, -4.766], [-4.712, -0.907, -4.773], [-6.292, 1.811, -4.764], [-1.58, -0.9, -4.764], [-3.15, 1.806, -4.769], [-4.723, 4.542, -4.768], [-6.291, -3.632, -2.798], [-1.573, 4.54, -2.798], [-4.718, -0.908, -2.798], [-6.291, 1.816, -2.798], [-1.573, -0.908, -2.798], [-3.145, 1.816, -2.798], [-4.718, 4.54, -2.798], [-4.718, -2.724, -2.226], [-6.291, 0.0, -2.226], [-3.145, 0.0, -2.226], [-4.718, 2.724, -2.226], [0.0, 0.0, -2.226], [-1.573, 2.724, -2.226], [-3.145, 5.448, -2.226], [-4.718, -2.724, -0.334], [-6.291, 0.0, -0.334], [-3.145, 0.0, -0.334], [-4.718, 2.724, -0.334], [0.0, 0.0, -0.334], [-1.573, 2.724, -0.334], [-3.145, 5.448, -0.334], [-6.291, -3.632, 0.334], [-1.573, 4.54, 0.334], [-4.718, -0.908, 0.334], [-6.291, 1.816, 0.334], [-1.573, -0.908, 0.334], [-3.145, 1.816, 0.334], [-4.718, 4.54, 0.334], [-6.291, -3.632, 2.3], [-1.573, 4.54, 2.3], [-4.718, -0.908, 2.3], [-6.291, 1.816, 2.3], [-1.573, -0.908, 2.3], [-3.145, 1.816, 2.3], [-4.718, 4.54, 2.3], [-4.718, -2.724, 2.872], [-6.291, 0.0, 2.872], [-3.145, 0.0, 2.872], [-4.718, 2.724, 2.872], [0.0, 0.0, 2.872], [-1.573, 2.724, 2.872], [-3.145, 5.448, 2.872], [-4.714, -2.737, 4.771], [-6.292, -0.002, 4.813], [-3.138, -0.006, 4.755], [-4.712, 2.742, 4.761], [-0.011, 0.011, 4.772], [-1.576, 2.71, 4.769], [-3.16, 5.453, 4.771], [-6.287, -3.625, 5.456], [-1.616, 4.516, 5.39], [-4.678, -0.932, 5.396], [-6.287, 1.862, 5.383], [-1.576, -0.907, 5.453], [-3.16, 1.801, 5.423], [-4.718, 4.544, 5.477], [-1.598, 2.69, 7.961], [-6.292, -0.003, 7.529], [-1.576, 4.521, 7.388], [-1.585, -0.905, 7.399], [-6.276, -3.622, 7.425], [-4.714, 4.546, 7.444], [-3.181, 1.794, 7.356], [-6.285, 1.823, 7.369], [-4.713, -0.906, 7.383], [-3.158, -0.012, 8.044], [-4.721, 2.721, 8.013], [-3.119, 5.465, 8.054], [-0.004, -0.014, 7.981], [-4.709, -2.688, 8.068], [-2.775, 2.017, 10.124], [-3.138, 0.091, 9.928], [-4.65, 2.708, 9.917], [-3.042, 5.468, 9.892], [-6.313, 1.975, 10.771], [0.054, -0.114, 9.808], [-4.648, -2.528, 9.932], [-4.423, -0.875, 11.204], [-4.663, 4.614, 10.495], [-1.564, -0.88, 10.655], [-2.022, 2.419, 11.986], [-5.953, 0.381, 11.808], [-6.329, -3.606, 10.908], [-1.976, 4.761, 11.799], [-4.171, 2.247, 12.664], [-4.141, 4.396, 12.349], [-2.202, -0.802, 13.243], [-7.206, 2.532, 13.295], [-3.016, 4.502, 14.698], [-5.786, -0.149, 14.144], [-5.663, 5.173, 13.59], [-1.218, 1.846, 14.134], [-1.718, 6.831, 15.758], [-5.669, -2.364, 16.187], [-3.608, 1.656, 15.789], [-5.891, 3.272, 16.549], [-2.968, -1.139, 16.58], [-1.945, 3.98, 17.187], [-4.218, 4.928, 18.784], [-1.189, 1.103, 17.641], [-5.674, 0.255, 17.381], [-1.587, 6.853, 19.148], [-5.506, -2.481, 19.247], [-4.006, 2.08, 19.233], [-6.278, 3.112, 21.19], [-3.092, -0.623, 19.609], [-1.846, 4.121, 20.603]]}}], "notes_on_the_results": {"notes": ["in cells 1, 2 and 3 one or more of the contact's atoms have at least four N neighbours, as in their nitride, which the mixed layer's thickness can miss; the barrier is that of this reacted interface", "in cells 1 and 2 the two interfaces together hold much more N than the semiconductor's formula gives, as the search could add and remove atoms; a real contact with less N to draw on could have another barrier", "at electron barriers under 0.21 eV the Fermi level is inside r²SCAN's own conduction band, whose electrons may hold the barrier up", "in 2 of its 3 cells the two crystals have mixed, so the interface isn't abrupt: the barrier there is that of the mixed layer found, and not of the contact's own crystal and face, and the interface energy includes the heat of that reaction, as far as this thin cell and short search let it go", "the search could add or remove atoms at the chemical potentials given, as if from a reservoir, and the interface energy includes what that gained; had the two crystals been their only source, with pure elements left over or the alloy's proportions shifted, the same cells would give 0.67 J/m², or less if those elements reacted in turn"]}, "run_times": ["structure search with the learned potential PET-MAD, 4 runs (63 to 158 atoms): 380 to 897 s each on 16 vCPUs (AMD EPYC).", "r²SCAN relaxation in our DFT code, 3 runs (63 to 158 atoms): 106 to 1,318 s each on 16 vCPUs (Intel Xeon).", "r²SCAN single point in our DFT code (115 atoms): 593 s on 16 vCPUs (Intel Xeon).", "r²SCAN single point in our DFT code, 2 runs (63 to 158 atoms): 73 to 316 s each on 16 vCPUs (Intel Xeon)."]}